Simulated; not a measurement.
{"title": "Diffusion of Mg through MoSi₂, by Si vacancies", "series": ["Guests in MoSi₂, on the Si site", "Mg in silicides, on a non-metal's site"], "method": "Plane-wave PAW DFT in our DFT code, in a neutral periodic cell of the ideal crystal, of fixed size, at 0 K, with no zero-point energy or spin–orbit coupling. The learned potential PET-OMat-S 1.0 proposed starting structures, and gives none of the values. r²SCAN relaxed them with quicker settings: a 2×2×2 k-mesh, a smearing of 0.2 eV, coarser grids, larger cores for a host's late metals, and plane waves that fade out around 390 eV. r²SCAN's energies are single points at those structures, on a 5×5×5 mesh (interpolated from a coarser one) with that cutoff at 450 eV and a search for lower electronic and magnetic states, and are extrapolated from a smearing of 0.1 eV to none. PBEsol, RPBE and optB86b-vdW gave single points on the coarse mesh, with spin only where r²SCAN has moments and with those structures stretched to each one's own lattice, and take r²SCAN's correction for the mesh.", "search": "The potential found 14 forms and tried 38 paths between them. r²SCAN then made 10 relaxations, screened the saddles that could matter by single points, and made 4 climbing-image elastic bands, from bent starts. No saddle's vibrations were calculated. The search allows one vacancy, within 4.7 Å of the guest, and at most one host atom on a wrong site, so it leaves out clusters of vacancies. This is diffusion through the perfect lattice, while in a real film grain boundaries are often much faster.", "definitions": "The migration barrier is the highest saddle of the lowest path found on which the guest can travel without end, over the defect's lowest form. The pair has to travel as a whole, so the vacancy must also get round the guest, or leave it and come back. A binding energy is positive where the two attract. The activation energies are the highest saddle over the lone guest on its site, with and without the cost of making the vacancy, and hold at low temperature while few guests are paired. But where a vacancy costs less than the binding energy, most guests on these sites are paired in equilibrium, so the one with equilibrium vacancies counts from the pair, and equals the migration barrier. Clusters aren't allowed for. A guest that prefers another sort of site has to pay that difference too. A removed host atom goes to a reservoir at either of two limits. Each is where the host meets that pure element (body-centred cubic Mo; diamond-cubic Si) or, if that comes first, where the other element's vacancies cost nothing. Each method has its own limits, which are named as in r²SCAN. These are outer bounds, which ignore antisites, the host's other compounds and any that the guest would form. A relaxation volume is by how much the defect would swell the crystal at a fixed shape (which the bulk modulus also assumes), and directions are on the conventional cell's three axes.", "known_errors": "Against measurements, the main method's activation energies with equilibrium vacancies, taken at a pure element's chemical potential or midway between the two and not at these records' narrower limits, were 51% off on average (2.25 eV, and at worst 101% too high, for Mo in MoSi₂) for 10 cases in TiC, ZrC, NbC, NiAl, MoSi₂, TiSi₂, CoSi₂ and TiN, and 9 were too high. That misses our mark for the values. The other functionals erred alike. The cell's size and the search's limits explain a part. The rest, which wasn't tested, is probably that real samples are off stoichiometry, and diffuse by clusters of defects or along boundaries. So diffusion in a real film may be many decades faster. The barrier wasn't checked apart from the other terms. In tests, a final mesh 1.6 times as dense moved 9 barriers by 0.01 eV on average (0.4% of their size, and 0.03 eV at most), and 21 vacancies' formation energies by 0.03 eV on average (1.4% of their size, and 0.13 eV at most). Cells of twice the size moved 14 barriers by 0.09 eV on average (3.0% of their size, and 0.39 eV at most), and 12 vacancies' formation energies by 0.07 eV on average (2.3% of their size, and 0.29 eV at most). VASP in our DFT code's place moved 7 barriers by 0.01 eV on average (0.3% of their size, and 0.02 eV at most), and 4 vacancies' formation energies by 0.01 eV on average (0.3% of their size, and 0.02 eV at most). The search can miss a lower path or form. Of 53 routes that a test searched again, twice as hard and with other potentials, 4 ended with a saddle or a resting form over 0.1 eV lower, and 2 with one that much higher, by up to 23% of the barrier. Binding energies are less sure in proportion. The denser mesh moved 7 of them by 0.03 eV on average (9% of their size, and 0.06 eV at most), and the larger cells moved 10 by 0.04 eV (10%, and 0.14 eV at most).", "doubts": ["Some of these results are doubtful; see the notes after them."], "host": {"name": "MoSi₂", "structure": "tetragonal MoSi₂ type", "space_group": "I4/mmm (139)", "r²SCAN lattice constants, Å": [3.202, 3.202, 7.819], "r²SCAN bulk modulus, GPa": 219, "supercell": "192 sites, at least 15.01 Å from their images", "formation energy, eV per atom": {"r²SCAN": -0.47, "PBEsol": -0.6, "RPBE": -0.46, "optB86b-vdW": -0.46}, "r²SCAN mean Bader charges, e": {"Mo": 0.15, "Si": -0.08}, "r²SCAN chemical potentials, in eV from the pure elements'": {"Mo-rich": {"Si": -0.71}, "Si-rich": {"Mo": -1.41}}}, "values": {"migration barrier, eV": {"r²SCAN": 0.75, "PBEsol": 0.75, "RPBE": 0.7, "optB86b-vdW": 0.67}, "binding energy of the lowest pair, eV": {"PBEsol": -0.14, "RPBE": -0.14, "optB86b-vdW": -0.17}, "activation energy at a fixed concentration of vacancies, eV": {"r²SCAN": 1.01, "PBEsol": 0.89, "RPBE": 0.85, "optB86b-vdW": 0.84}, "r²SCAN binding energy of a pair 4.53 Å apart, partly with the quicker settings, eV": -0.5, "the path's highest hop that moves the guest": {"in which": "the guest moves 2.01 Å", "its top over the lowest pair, eV": {"r²SCAN": 0.36, "PBEsol": 0.34, "RPBE": 0.33, "optB86b-vdW": 0.33}}, "directions": "That barrier is for travel within the (0 0 1) plane or any equivalent. A vacancy that goes further than 4.7 Å from the guest wasn't tried, and might open more directions at that barrier.", "migration barrier in all three dimensions (an upper bound), eV": {"r²SCAN": 2.11, "PBEsol": 1.93, "RPBE": 1.9, "optB86b-vdW": 1.89}}, "rates": {"about": "Each is log₁₀ of a rate in s⁻¹, as ν exp(−E/kT) with that functional's energy. ν is 5 THz, the frequency in a sine-shaped well of the limiting hop's r²SCAN height, length and mass. That leaves out the entropy and the number of equivalent hops, which can add two or more decades, and an error of 0.1 eV is 0.75 decades at 400 °C.", "one pair's passages over the highest saddle": {"100 °C": {"r²SCAN": 2.6, "PBEsol": 2.6, "RPBE": 3.2, "optB86b-vdW": 3.6}, "400 °C": {"r²SCAN": 7.1, "PBEsol": 7.1, "RPBE": 7.4, "optB86b-vdW": 7.7}, "800 °C": {"r²SCAN": 9.2, "PBEsol": 9.2, "RPBE": 9.4, "optB86b-vdW": 9.5}}}, "the lowest form, in r²SCAN": {"form": "The guest is on a site of Si, 0.31 Å from its centre. Empty site: Si (2.3 Å from the guest).", "guest's nearest atoms' distances, Å": {"Si": [2.57, 2.57, 2.69, 2.77, 2.87, 2.87], "Mo": [2.62, 2.66, 2.77, 2.77, 2.96]}, "guest's Bader charge, e": 1.58, "guest's Bader volume, Å³": 5.0, "guest's moment, μB": 0.0, "relaxation volume, Å³": 3.1, "atoms around the guest (x y z from it, Å)": "Si -1.39 -1.77 1.24; Si 1.77 1.39 1.24; Mo -1.47 1.47 -1.59; Mo 0.27 -0.27 2.63; Si 0.19 -0.19 -2.68; Si 1.76 -1.76 1.20; Mo 1.84 1.45 -1.47; Mo -1.45 -1.84 -1.47; Si 0.08 2.87 -0.10; Si -2.87 -0.08 -0.10; Mo 1.83 -1.83 -1.45; Si 3.34 -0.19 -0.13; Si 0.19 -3.34 -0.13"}, "the highest saddle, in r²SCAN": {"on a hop in which": "an atom of Si moves 2.29 Å", "that atom's nearest atoms' distances, Å": {"Mo": [2.37, 2.44, 2.94], "Si": [2.5, 2.6], "Mg": [2.61]}, "guest's nearest atoms' distances, Å": {"Si": [2.58, 2.6, 2.61, 2.63, 2.64, 3.07, 3.15, 3.19], "Mo": [2.69, 2.7, 2.73, 2.74]}, "guest's Bader charge, e": 1.58, "guest's Bader volume, Å³": 4.7, "guest's moment, μB": 0.0, "relaxation volume, Å³": 4.6, "atoms around the guest (x y z from it, Å)": "Si -1.56 -1.57 1.33; Si 0.05 0.01 -2.60; Si -1.00 2.27 0.82; Si 1.59 1.65 1.29; Si 1.64 -1.60 1.31; Mo 0.08 -0.03 2.69; Mo -1.61 -1.67 -1.38; Mo -1.64 1.61 -1.44; Mo 1.72 1.60 -1.40; Mo 1.69 -1.66 -1.37; Si -3.07 0.02 -0.02; Si 0.04 -3.15 -0.04; Si 3.19 0.00 -0.04"}, "path": {"about": "Energies here are r²SCAN's with the quicker settings, over form A, which is the lowest with the final ones. These hops can be repeated without end, and each round advances the guest by 1.6 Å along [0 1 0] on average.", "forms": {"A": {"energy, eV": 0.0, "form": "The guest is on a site of Si, 0.31 Å from its centre. Empty site: Si (2.3 Å from the guest)."}, "B": {"energy, eV": 0.52, "form": "The guest is on a site of Si, 0.03 Å from its centre. Empty site: Si (3.2 Å from the guest)."}}, "hops": [{"from": "A", "to": "B", "in which": "an atom of Si moves 2.29 Å", "top, eV": 0.76}, {"from": "B", "to": "A", "in which": "an atom of Si moves 2.29 Å", "top, eV": 0.76}, {"from": "A", "to": "A", "in which": "the guest moves 2.01 Å", "top, eV": 0.36}]}, "notes_on_the_results": {"doubts": ["In r²SCAN the guest and a vacancy on the Si sites still repel by 0.50 eV when 4.53 Å apart. If that comes from the cell's size, that site's solution, binding and activation energies are off by up to as much."]}, "run_times": ["r²SCAN relaxation of the perfect supercell, in our DFT code (192 atoms): 129 s on 16 vCPUs (AMD EPYC).", "r²SCAN single points at the full cutoff, on the fine mesh with a search for lower electronic states, and on the coarse mesh, in our DFT code, 7 runs (191 to 192 atoms): 674 to 1,066 s each on 32 vCPUs (AMD EPYC, Intel Xeon).", "single points in PBEsol, RPBE, optB86b-vdW, in our DFT code, 4 runs (191 to 192 atoms): 216 to 3,830 s each on 8 vCPUs (AMD EPYC, Intel Xeon).", "relaxations of a reference crystal or molecule in each functional, in our DFT code, 8 runs (1 to 8 atoms): 5 to 59 s each on 8 vCPUs (AMD EPYC).", "a search for forms and paths with the learned potential PET-OMat-S 1.0, which only proposes structures (191 atoms): 401 s on 8 vCPUs (Intel Xeon).", "a stretch of the search for the lowest path, which is many r²SCAN relaxations and elastic bands, in our DFT code (191 atoms): 2,642 s on 16 vCPUs (AMD EPYC).", "a search for single sites' forms with the learned potential PET-OMat-S 1.0, which only proposes structures, 2 runs (191 to 192 atoms): 57 to 585 s each on 4 vCPUs (AMD EPYC, Intel Xeon).", "r²SCAN relaxations of one site, in our DFT code, 2 runs (191 to 192 atoms): 119 to 144 s each on 8 vCPUs (AMD EPYC)."]}